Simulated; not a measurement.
{"formula": "BaPr2PtO5", "space_group": "P4/mbm", "property": "band gap", "method": {"name": "HSE06, without phonons or spin–orbit coupling, but for the values that name the coupling", "program": "our DFT code", "known_error": "We have no test on such crystals, and in our tests on nine compounds of Pd, Pt or Ir without moments, none an oxide, fluoride or chloride, HSE06 missed the measured gap by 0.3 eV on average, either way."}, "notes": ["If this gap lies between the filled and the empty d levels of Pt, excitations within that shell can absorb light far below it.", "Real 4f levels can lie within the gap, and absorb light below it.", "The remaining notes are on the crystal's structure and ground state.", "Pr is calculated as trivalent, with its 4f electrons held in the core, so their moment and levels are left out. Its PAW file is pslibrary's, regenerated with an added f projector that was set by agreement with VASP.", "Pr's filled 4f level can really lie above the anions' bands, and narrow the gap greatly. Pr₂O₃'s measured optical gap is 3.9 eV (quoted by Boust et al., arXiv:2110.00400), while in our test HSE06 gave 5.3 with Pr's 4f shell frozen.", "The ground state's values with spin–orbit coupling are our DFT code's without it, plus the changes that VASP finds in r²SCAN, since our DFT code can't add it with our PAW files that hold 4f electrons in the core."], "caution": "The crystal's structure or ground state is in some doubt; see the notes after the results.", "values": {"band_gap_eV": 3.7, "gap_type": "indirect", "valence_top_at": "Z", "conduction_bottom_at": "M", "least_direct_gap_eV": 3.91, "least_direct_gap_at": "M", "band_gap_with_spin_orbit_eV": 3.57, "least_direct_gap_with_spin_orbit_eV": 3.72}, "structure": {"cell": {"a": 6.841, "c": 5.951}, "sites": [["Ba", "2a", 0, 0, 0], ["Pr", "4h", 0.1731, 0.6731, 0.5], ["Pt", "2d", 0, 0.5, 0], ["O", "2b", 0, 0, 0.5], ["O", "8k", 0.3604, 0.8604, 0.2503]], "relaxed_in": "r²SCAN", "starting_structure": "a calculated one from the Alexandria database"}, "ground_state": {"method": "r²SCAN", "program": "our DFT code", "energy_above_hull_meV_per_atom": 0, "band_gap_eV": 2.76, "band_gap_with_spin_orbit_eV": 2.63, "magnetic_order_without_4f_moments": "none"}, "notes_on_the_results": {"notes": ["The gap with spin–orbit coupling is HSE06's, less the 0.13 eV that the coupling takes from the gap in VASP's r²SCAN on this structure. That is only an estimate, and may be too wide, since VASP's band edges weren't searched for. The least direct gap with it is estimated in the same way. The coupling can't be added in our DFT code, since our PAW files with 4f electrons in the core are only scalar-relativistic.", "The remaining notes are on the crystal's structure and ground state.", "The ground state's band edges weren't searched for again with spin–orbit coupling, so its gap with that may be too wide."]}, "run_times": {"this_property": ["Our DFT code, HSE06 single point with band energies (18 atoms, 36 k-points, bands at 6 k-points): 4.0 min on 16 vCPUs (Intel Xeon)."]}}